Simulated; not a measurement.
{"formula": "SrSiO3", "space_group": "Pm-3m", "property": "Seebeck coefficient against doping and temperature", "of": {"carriers": "electrons"}, "method": {"name": "Boltzmann equation at a constant relaxation time, on r²SCAN's bands with spin–orbit coupling", "program": "The DFT code and BoltzTraP2 26.3.1", "known_error": "In our only tests with gaps over 1 eV in r²SCAN, on three oxides and TiCoSb, whose gaps reach 2.2 eV, it fell short of all 14 measured coefficients, typically by a third."}, "notes": ["BoltzTraP2 interpolated the bands from 100 k-points that symmetry leaves distinct, and misses further points near the edges by about 1 meV.", "Each mass is that of one parabolic band with as many electrons and the same conductivity or Seebeck coefficient.", "While one sign of carrier conducts, the coefficient depends on how the relaxation time changes with energy, and not on its length. The second set of values has scattering in proportion to the density of states, which in doped crystals missed measurements by more, nearly always falling short, and sometimes had the wrong sign.", "The highest power factor is sought among the dopings of 10¹⁷ to 10²¹ per cm³ that give the coefficient the carriers' own sign, and leave the Fermi level within 0.5 eV of the gap.", "Doping only moves the Fermi level in the static crystal's bands, which is crude at 10²¹ per cm³. Phonon drag and polarons are left out, and whether the crystal can be so doped or so heated isn't calculated.", "The remaining notes are on the crystal's structure and ground state.", "The gap in r²SCAN is typically 20 to 30% too narrow, by our tests."], "caution": "Some of these results are doubtful; see the notes after them.", "values": {"net_doping_per_cm3": [1e+18, 1e+19, 1e+20, 1e+21], "seebeck_coefficient_microvolt_per_K": {"300 K": [-354, -169, -48, null], "600 K": [-444, -251, -91, null], "900 K": [-498, -302, -127, null]}, "seebeck_coefficient_with_scattering_by_density_of_states_microvolt_per_K": {"300 K": [-306, -130, -30, null], "600 K": [-396, -206, -60, null], "900 K": [-448, -254, -89, null]}, "conductivity_over_relaxation_time_1e18_per_ohm_m_s": {"300 K": [0.082, 0.81, 7.7, null], "600 K": [0.08, 0.8, 7.6, null], "900 K": [0.078, 0.78, 7.5, null]}, "fermi_level_above_the_conduction_band_bottom_eV": {"300 K": [-0.04, 0.04, 0.22, null], "600 K": [-0.14, -0.01, 0.21, null], "900 K": [-0.25, -0.07, 0.19, null]}, "conductivity_mass_in_electron_masses": {"300 K": [0.34, 0.35, 0.37, null], "600 K": [0.35, 0.35, 0.37, null], "900 K": [0.36, 0.36, 0.38, null]}, "seebeck_mass_in_electron_masses": {"300 K": [0.34, 0.34, 0.35, null], "600 K": [0.34, 0.34, 0.35, null], "900 K": [0.34, 0.34, 0.35, null]}, "highest_power_factor_over_relaxation_time_1e10_W_per_m_K2_s": {"300 K": 2.4, "600 K": 6.8, "900 K": 12}, "doping_at_that_power_factor_per_cm3": {"300 K": 2e+19, "600 K": 5e+19, "900 K": 9e+19}, "seebeck_coefficient_at_that_power_factor_microvolt_per_K": {"300 K": -130, "600 K": -132, "900 K": -135}, "gap_of_these_bands_eV": 3.77}, "structure": {"cell": {"a": 3.658}, "sites": [["Sr", "1a", 0, 0, 0], ["Si", "1b", 0.5, 0.5, 0.5], ["O", "3c", 0, 0.5, 0.5]], "relaxed_in": "r²SCAN", "starting_structure": "a calculated one from the Materials Project"}, "ground_state": {"method": "r²SCAN", "program": "dft", "energy_above_hull_meV_per_atom": 278, "magnetic_order": "none"}, "notes_on_the_results": {"notes": ["The bands have a gap of 3.77 eV, against a gap of 3.77 eV without spin–orbit coupling.", "Within 0.3 eV of their bottom, the conduction bands have minima at Γ (one valley).", "A null Seebeck coefficient at one doping is where the Fermi level would lie over 0.5 eV beyond the gap, which wasn't calculated.", "The remaining notes are on the crystal's structure and ground state.", "The crystal lies 278 meV per atom above another structure of this formula, a measured one (COD 2006166) in space group C2/c."]}, "run_times": {"this_property": ["r²SCAN+SOC single point with band energies, 3 runs (5 atoms, 256 k-points): from 5 s (bands at 17 k-points) to 9 s (bands at 83 k-points) on 4 vCPUs (Intel Xeon), summing to 20 s.", "BoltzTraP2, band interpolation and Boltzmann transport (5 atoms, 4 bands, 100 irreducible k-points): 6 s on 4 vCPUs (AMD EPYC).", "BoltzTraP2, band interpolation and search for valleys (5 atoms, 4 bands, 100 irreducible k-points): 4 s on 4 vCPUs (AMD EPYC).", "Together these used 2.0 vCPU-minutes."]}}